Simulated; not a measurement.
{"formula": "Hg2NpBr4", "space_group": "P-1", "property": "magnetic ground state among collinear orders", "method": {"name": "r²SCAN+U (U = 1 eV on Np)", "program": "dft", "known_error": "Our tests don't give its error for the magnetic order of a compound of Np or Pu, and it can choose the wrong order, or give one to a crystal that really has none."}, "notes": ["The moments are spins alone, and a site's is that within a sphere whose radius is about 0.4 of its atom's shortest bond.", "The values with spin–orbit coupling rest on a further run, with no atom moved and the spins started along c. All the others leave it out. A small change in an actinide's spin doesn't show that the coupling matters little.", "The moments on neptunium are the spins alone, without the orbital moment, which opposes the spin and is usually as large or larger. The real moments on neptunium, and their order, may be quite different, or they may vanish.", "With spin–orbit coupling a gap in r²SCAN+U is usually too narrow, so it needn't be nearer the real one than the gap without."], "caution": "Some of these results are doubtful; see the notes after them.", "structure": {"cell": {"a": 7.353, "b": 9.295, "c": 8.408, "alpha": 104.11, "beta": 61.87, "gamma": 86.57}, "sites": [["Hg", "2i", 0.2196, 0.1121, -0.0938], ["Hg", "2i", 0.0836, 0.9705, 1.1925], ["Np", "2i", 0.3407, 0.5493, 0.3328], ["Br", "2i", 0.118, 0.3065, 0.455], ["Br", "2i", 0.2539, 0.4577, 0.0181], ["Br", "2i", 0.3241, 0.6722, 0.6962], ["Br", "2i", 0.3267, 0.8781, 0.3535]], "relaxed_in": "r²SCAN+U (U = 1 eV on Np)", "starting_structure": "a calculated one from the Alexandria database"}, "values": {"magnetic_order": "ferromagnetic", "kind_of_order_is_decided_in_this_method": false, "net_moment_μB_per_formula_unit": 4.0, "magnetisation_T": 0.19, "site_moments_μB": {"Np": 3.79}, "with_spin_orbit": {"sizes_of_spin_moments_μB": {"Np": 3.66}, "net_spin_moment_μB_per_formula_unit": 3.88}, "without_it_on_the_same_k_points": {"sizes_of_spin_moments_μB": {"Np": 3.79}, "net_spin_moment_μB_per_formula_unit": 4.0}, "list_of_orders": [{"order": "parallel spins", "energy_meV_per_magnetic_atom": 0}, {"order": "spins opposed in none of the Np–Np pairs at 4.63 Å, none at 4.75 Å and all at 8.57 Å", "energy_meV_per_magnetic_atom": 0.1}, {"order": "spins opposed in all of the Np–Np pairs at 4.63 Å, none at 4.75 Å and all at 8.57 Å", "energy_meV_per_magnetic_atom": 0.1}, {"order": "spins opposed in all of the Np–Np pairs at 4.63 Å, none at 4.75 Å and none at 8.57 Å", "energy_meV_per_magnetic_atom": 0.2}]}, "ground_state": {"method": "r²SCAN+U", "program": "dft", "energy_above_hull_meV_per_atom": 52}, "notes_on_the_results": {"notes": ["By their coarse meshes of k-points, the list's energies can be several meV off.", "The lowest orders that were compared lie within 1 meV per magnetic atom of each other, so in this method the crystal would order only below about 10 K, if at all, unless other pairs of spins couple more strongly.", "The crystal's relaxation moved far from the starting structure.", "The magnetic order is undecided, since the lowest states are too close to rank with confidence. One of them has opposed spins and no net moment, and the values are for another.", "This is the lowest state found from 21 collinear starts. The list's distances and energies, per Np, are from rougher runs with fewer k-points, on the structure relaxed from parallel spins. With the full k-points, and relaxed only where that promised a gain, the best other state lies within 0.1 meV per Np of it. The gap depends on the order: in r²SCAN+U and on the same k-points, another state, with opposed spins and no net moment, has a gap that is 0.07 eV wider. The list leaves out further states, from +0.5 up.", "The electrons with a U may settle in several states, and this is the lowest that a search found in this cell."]}}